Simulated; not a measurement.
{"material": "amorphous SiO₂/largely crystalline HfO₂ with an oxide layer of 75% Dy and 25% B", "family": "dipole layers between amorphous silica and largely crystalline hafnia", "design": {"dopant": "Dy", "codopant": "B", "share": 25}, "added_cations_1e14_per_cm2": {"B": 1.81, "Dy": 5.44}, "method": "Learned potentials made this structure. NEP89 quenched the two films, and PET-MAD relaxed them, and then, with every mass set to 25 u, melted the middle of the stack at 5000 K, held it at 3200 K for 4.5 ps, cooled it to 1400 K in 9 ps and then to 100 K, and relaxed it. r²SCAN in our DFT code at 500 eV (PAW, Γ point, dipole correction) then relaxed it for up to 12 steps, towards 0.12 eV/Å. Atoms tagged 0 stayed where the potentials put them, and those tagged 2 moved as one body. The undoped stacks' and crystalline oxides' values were calculated beforehand in our DFT code, with the same PAW files. A threshold shift is the vacuum step of a blank, which is the same stack with a layer of HfO₂, less this stack's. The learned potential is poor for open 4f shells, so it melted Y in place of Dy, and only the DFT relaxation tells the two apart. There Dy is trivalent, with its 4f electrons held in the core, so their levels are left out of the gap.", "check_against_measurements": "This method missed its check: for six elements, differences between mean shifts were 0.32 V off, where 0.25 was allowed and predicting no change gives 0.44. That supports a large change's direction, and not its size. The other quantities are unchecked. No measured shift was compared for B. Measured with Dy alone, in other stacks: about −0.25 V from a 1 nm cap, of which an unknown share reached the interface (Van Elshocht et al., Journal of Vacuum Science and Technology B 27, 209, 2009).", "limits": "There is no silicon channel, gate metal or fixed charge, and the layer was put at the interface by hand. The potentials have no explicit long-range electrostatics. PET-MAD's energies favour large dipoles more than r²SCAN's do, so it probably exaggerates differences between layers. The slab's free faces can set its gap. The melt's height is fixed by an assumed volume for each oxide, which the added thickness mostly repeats.", "note": "This is one small glass. Its step scatters from glass to glass by 0.6 to 1.2 V, depending on the layer, so only the mean of many is a prediction. A state's shares are as our DFT code divides it among the atoms, and another division would give other shares.", "caution": "Some of these results are doubtful; see the notes after them.", "zero_of_the_shifts": "The blank only adds HfO₂ to HfO₂, which should shift nothing, yet its vacuum step lies 0.26 ± 0.05 V from that of the stack with no layer, for an unknown cause. So the zero of these shifts is unsure by about that much, and those from the blank were mostly more negative than the measured ones. This layer's mean shift is negative from the blank and positive from the stack with no layer, so the calculation doesn't show which way it moves a threshold.", "threshold_shift_of_all_cells_V": {"mean": -0.259, "standard_error": 0.069, "cells": 128, "mean_from_the_stack_with_no_layer": 0.006}, "r2SCAN": {"vacuum_step_hafnia_less_silica_eV": -1.541, "slab_gap_eV": 4.209, "highest_filled_state_shares": {"Si": 0.01, "O": 0.95, "Hf": 0.01, "B": 0.0, "Dy": 0.02}, "lowest_empty_state_shares": {"Si": 0.0, "O": 0.4, "Hf": 0.6, "B": 0.0, "Dy": 0.0}, "threshold_shift_V": -0.376, "largest_force_left_eV_per_angstrom": 0.071, "dopants": {"B": {"effective_coordination_number": 2.93, "oxygen_bond_angstrom": 1.368, "share_of_its_oxygens_on_Si": 0.17, "share_of_its_oxygens_on_Hf": 0.33}, "Dy": {"effective_coordination_number": 4.97, "oxygen_bond_angstrom": 2.247, "share_of_its_oxygens_on_Si": 0.55, "share_of_its_oxygens_on_Hf": 0.36}}, "Si_O_Si_bridges": 42, "oxygens_on_one_Si": 12, "O_O_bonds": 0}, "structure_from_the_learned_potentials": {"cell_angstrom": [10.5, 10.5, 29.0], "elements": "Si Si O O Si O Si O O O O O Si O O O Si O O O O Si O O Si O O O O O Si O O O O O O Si O O Si O O O Si O O O O O O Si O Si O O O Si O Si Si O Si Si Si Si Si O Si O Si O O O O Hf O Hf O O Hf O O Hf Hf Hf O Hf Hf O Hf O O O O O O O O Hf Hf O O O Hf Hf O Hf O O O O O Hf O O Hf Hf O O O Hf O O O O O Hf O O O Hf Hf O O O O Hf Hf Hf O O O O O O O O B O Dy O Dy Dy O Dy O O O Dy Dy O B O", "tags": "11101100101010010100111100111001100011101110011100100000011110100000011022212222111112112111122221212221221222112112221111211121112221221121212111111111111111111111", "positions_angstrom": [[9.0, 8.81, 11.184], [1.606, 4.633, 11.282], [9.301, 7.652, 10.049], [8.092, 8.083, 7.748], [0.289, 3.039, 9.069], [8.054, 8.812, 15.588], [3.524, 4.917, 7.774], [3.116, 3.634, 6.83], [3.219, 0.821, 10.745], [4.098, 6.416, 5.282], [6.348, 5.656, 13.907], [0.769, 2.7, 5.853], [3.192, 2.089, 11.746], [2.774, 8.664, 6.252], [2.64, 6.227, 7.415], [7.665, 1.726, 9.684], [5.498, 5.743, 5.914], [0.807, 4.434, 9.83], [1.29, 6.825, 5.326], [4.812, 10.078, 5.846], [5.236, 9.664, 10.323], [4.392, 4.378, 10.591], [3.274, 5.281, 11.466], [5.101, 1.644, 9.19], [6.309, 0.128, 6.04], [5.06, 5.32, 7.421], [0.369, 4.059, 16.29], [5.892, 4.767, 10.209], [3.507, 4.322, 9.251], [6.863, 2.955, 7.484], [2.055, 2.389, 6.809], [7.823, 5.759, 11.544], [1.903, 3.069, 11.679], [10.346, 6.828, 7.667], [1.585, 2.335, 8.367], [8.13, 5.674, 8.762], [4.495, 3.02, 11.462], [8.889, 1.247, 10.628], [8.198, 3.809, 13.244], [6.619, 6.899, 5.858], [1.341, 5.385, 16.171], [10.174, 2.134, 10.23], [7.41, 8.866, 11.694], [3.594, 10.123, 8.281], [2.75, 7.057, 6.021], [6.342, 7.285, 9.928], [9.235, 10.199, 10.374], [8.521, 1.462, 12.168], [6.418, 1.572, 5.281], [9.166, 7.465, 5.426], [10.257, 2.279, 14.037], [3.431, 10.082, 6.675], [10.021, 4.987, 5.916], [7.791, 7.989, 6.141], [2.642, 0.963, 6.311], [6.151, 4.342, 5.307], [6.517, 0.387, 7.625], [5.948, 8.391, 11.075], [0.873, 5.562, 12.322], [4.297, 0.276, 9.613], [7.788, 5.356, 13.132], [9.66, 3.036, 7.836], [7.096, 5.856, 10.09], [9.029, 7.041, 8.588], [10.364, 6.546, 6.056], [6.956, 3.012, 5.85], [6.589, 1.735, 8.511], [8.534, 3.008, 5.454], [9.867, 3.431, 6.261], [2.438, 4.885, 15.1], [8.714, 2.303, 13.568], [7.341, 9.453, 5.588], [5.964, 7.336, 23.713], [8.357, 9.085, 21.706], [3.157, 0.335, 23.66], [5.518, 3.872, 18.451], [5.635, 2.086, 21.902], [9.774, 0.332, 22.191], [5.964, 0.336, 23.713], [3.107, 9.087, 21.703], [0.237, 7.255, 18.264], [3.159, 1.714, 13.338], [1.732, 3.822, 19.716], [2.865, 2.07, 19.53], [0.2, 3.764, 18.361], [7.108, 9.085, 23.29], [1.674, 7.242, 19.74], [8.069, 2.122, 19.604], [4.522, 7.336, 22.186], [4.282, 5.524, 18.133], [2.704, 9.073, 19.596], [4.222, 2.254, 18.066], [7.015, 0.388, 19.82], [5.635, 5.585, 21.901], [3.106, 2.087, 21.704], [0.715, 0.332, 23.716], [3.106, 5.589, 21.704], [1.662, 5.576, 17.814], [8.405, 3.837, 23.665], [8.128, 5.618, 19.58], [1.86, 5.583, 23.291], [5.964, 3.837, 23.715], [0.385, 9.084, 21.903], [1.152, 9.092, 18.062], [7.109, 5.585, 23.291], [1.86, 2.084, 23.291], [0.524, 6.797, 16.011], [7.109, 2.085, 23.291], [0.714, 3.834, 23.719], [3.155, 3.836, 23.659], [9.496, 7.377, 20.01], [4.205, 7.325, 20.04], [8.356, 2.087, 21.707], [5.392, 7.354, 18.288], [3.858, 8.835, 17.991], [3.156, 7.336, 23.662], [9.772, 7.333, 22.191], [4.523, 3.837, 22.187], [6.482, 9.104, 18.227], [9.482, 3.851, 20.083], [6.912, 7.241, 19.796], [2.907, 5.572, 19.6], [0.384, 5.584, 21.904], [6.797, 5.609, 17.766], [9.548, 5.524, 18.142], [9.969, 8.593, 12.423], [0.384, 2.084, 21.906], [5.548, 0.494, 18.275], [4.263, 3.844, 20.08], [4.227, 0.319, 19.929], [0.716, 7.334, 23.716], [1.861, 9.082, 23.29], [9.772, 3.833, 22.192], [8.971, 8.354, 17.742], [8.405, 7.336, 23.666], [8.406, 0.334, 23.664], [5.352, 0.065, 16.35], [7.982, 9.025, 19.605], [4.524, 0.337, 22.188], [0.229, 0.46, 18.268], [5.635, 9.086, 21.9], [9.508, 0.17, 19.892], [8.356, 5.588, 21.706], [6.957, 3.928, 19.852], [8.806, 6.253, 14.046], [4.47, 10.246, 13.903], [5.32, 7.47, 16.089], [2.638, 7.715, 14.269], [8.879, 9.216, 16.605], [2.577, 0.482, 15.192], [3.63, 9.031, 15.781], [9.472, 2.168, 18.174], [0.396, 7.17, 13.672], [7.326, 6.641, 15.736], [6.708, 2.194, 18.037], [4.093, 6.368, 13.541], [5.05, 7.73, 12.219], [7.689, 1.595, 14.584], [9.591, 10.351, 16.669], [6.619, 10.354, 14.669], [1.501, 2.535, 15.077], [1.716, 0.389, 19.768], [3.447, 0.587, 14.131], [1.47, 2.044, 17.786]]}, "structure_after_r2SCAN": {"cell_angstrom": [10.5, 10.5, 29.0], "elements": "Si Si O O Si O Si O O O O O Si O O O Si O O O O Si O O Si O O O O O Si O O O O O O Si O O Si O O O Si O O O O O O Si O Si O O O Si O Si Si O Si Si Si Si Si O Si O Si O O O O Hf O Hf O O Hf O O Hf Hf Hf O Hf Hf O Hf O O O O O O O O Hf Hf O O O Hf Hf O Hf O O O O O Hf O O Hf Hf O O O Hf O O O O O Hf O O O Hf Hf O O O O Hf Hf Hf O O O O O O O O B O Dy O Dy Dy O Dy O O O Dy Dy O B O", "tags": "11101100101010010100111100111001100011101110011100100000011110100000011022212222111112112111122221212221221222112112221111211121112221221121212111111111111111111111", "positions_angstrom": [[8.995, 8.863, 11.102], [1.612, 4.629, 11.172], [9.29, 7.634, 10.057], [8.092, 8.083, 7.748], [0.281, 3.025, 9.054], [7.917, 8.644, 15.025], [3.524, 4.917, 7.774], [3.116, 3.634, 6.83], [3.187, 0.806, 10.687], [4.098, 6.416, 5.282], [6.487, 5.296, 13.726], [0.769, 2.7, 5.853], [3.181, 2.098, 11.642], [2.774, 8.664, 6.252], [2.64, 6.227, 7.415], [7.669, 1.762, 9.669], [5.498, 5.743, 5.914], [0.803, 4.443, 9.732], [1.29, 6.825, 5.326], [4.812, 10.078, 5.846], [5.179, 9.595, 10.356], [4.383, 4.371, 10.548], [3.263, 5.266, 11.41], [5.12, 1.604, 9.217], [6.309, 0.128, 6.04], [5.06, 5.32, 7.421], [0.3, 3.876, 15.771], [5.866, 4.767, 10.155], [3.49, 4.277, 9.224], [6.863, 2.955, 7.484], [2.055, 2.389, 6.809], [7.91, 5.603, 11.419], [1.894, 3.064, 11.565], [10.346, 6.828, 7.667], [1.585, 2.335, 8.367], [8.13, 5.674, 8.762], [4.5, 3.014, 11.413], [8.89, 1.198, 10.547], [8.5, 3.621, 13.023], [6.619, 6.899, 5.858], [1.313, 5.161, 15.724], [10.163, 2.133, 10.238], [7.405, 8.944, 11.664], [3.594, 10.123, 8.281], [2.75, 7.057, 6.021], [6.366, 7.267, 9.952], [9.213, 10.172, 10.158], [8.457, 1.196, 12.096], [6.418, 1.572, 5.281], [9.166, 7.465, 5.426], [10.302, 1.843, 13.877], [3.431, 10.082, 6.675], [10.021, 4.987, 5.916], [7.791, 7.989, 6.141], [2.642, 0.963, 6.311], [6.151, 4.342, 5.307], [6.517, 0.387, 7.625], [5.949, 8.348, 11.102], [0.801, 5.521, 12.166], [4.299, 0.238, 9.613], [7.94, 5.119, 12.966], [9.66, 3.036, 7.836], [7.096, 5.82, 10.05], [9.029, 7.041, 8.588], [10.364, 6.546, 6.056], [6.956, 3.012, 5.85], [6.589, 1.735, 8.511], [8.534, 3.008, 5.454], [9.867, 3.431, 6.261], [2.53, 4.672, 14.798], [8.774, 2.084, 13.462], [7.341, 9.453, 5.588], [5.809, 7.011, 23.157], [8.201, 8.76, 21.15], [3.001, 0.01, 23.104], [5.394, 3.548, 17.895], [5.48, 1.761, 21.346], [9.618, 0.007, 21.635], [5.808, 0.011, 23.157], [2.952, 8.762, 21.148], [0.125, 6.97, 17.761], [3.169, 1.729, 13.225], [1.585, 3.496, 19.185], [2.754, 1.768, 18.973], [0.058, 3.492, 17.824], [6.952, 8.76, 22.734], [1.548, 6.95, 19.241], [7.933, 1.802, 19.043], [4.367, 7.011, 21.63], [4.136, 5.199, 17.602], [2.569, 8.789, 19.044], [4.098, 1.918, 17.485], [6.88, 0.053, 19.247], [5.48, 5.26, 21.345], [2.951, 1.762, 21.148], [0.559, 0.007, 23.16], [2.951, 5.264, 21.148], [1.519, 5.281, 17.381], [8.249, 3.512, 23.109], [7.974, 5.294, 19.039], [1.704, 5.258, 22.735], [5.808, 3.512, 23.159], [0.229, 8.759, 21.347], [1.002, 8.804, 17.585], [6.954, 5.26, 22.735], [1.704, 1.758, 22.735], [0.542, 6.596, 15.608], [6.953, 1.76, 22.736], [0.559, 3.509, 23.163], [2.999, 3.51, 23.103], [9.341, 7.078, 19.46], [4.056, 7.017, 19.49], [8.201, 1.762, 21.151], [5.244, 7.02, 17.789], [3.763, 8.585, 17.447], [3.001, 7.011, 23.106], [9.616, 7.008, 21.635], [4.368, 3.512, 21.631], [6.365, 8.737, 17.674], [9.329, 3.552, 19.527], [6.761, 6.927, 19.296], [2.767, 5.256, 19.072], [0.229, 5.259, 21.348], [6.658, 5.308, 17.305], [9.394, 5.242, 17.594], [9.963, 8.746, 12.345], [0.228, 1.759, 21.35], [5.45, 0.161, 17.708], [4.125, 3.502, 19.517], [4.09, 0.002, 19.382], [0.56, 7.008, 23.16], [1.705, 8.757, 22.734], [9.616, 3.508, 21.636], [8.815, 7.999, 17.124], [8.25, 7.011, 23.11], [8.25, 0.009, 23.108], [5.478, -0.247, 15.782], [7.845, 8.689, 19.052], [4.368, 0.012, 21.632], [0.105, 0.184, 17.737], [5.479, 8.761, 21.344], [9.366, -0.145, 19.33], [8.201, 5.263, 21.15], [6.806, 3.596, 19.317], [8.889, 6.112, 13.84], [4.481, 10.223, 13.42], [5.188, 7.053, 15.57], [2.645, 7.498, 13.931], [8.756, 8.952, 16.052], [2.631, 0.24, 14.879], [3.749, 8.835, 15.243], [9.354, 1.88, 17.632], [0.436, 7.185, 13.406], [7.368, 6.488, 15.425], [6.587, 1.879, 17.503], [4.208, 6.099, 13.566], [5.199, 7.639, 12.319], [7.648, 1.533, 14.462], [9.516, 10.043, 16.155], [6.707, 10.242, 13.99], [1.548, 2.266, 14.855], [1.581, 0.12, 19.222], [3.476, 0.497, 13.83], [1.354, 1.778, 17.209]]}, "notes_on_the_results": {"known_limit": "Where our DFT code holds a lanthanide's 4f shell in the core, it uses pslibrary's PAW files with an added f projector. That projector was set by agreement with VASP, so a repeat in VASP isn't wholly independent. "}, "run_times": ["melt and quench of 2 cells with the learned potential PET-MAD, 64 runs (164 atoms): 3,274 to 5,510 s each on 4 vCPUs (AMD EPYC).", "r²SCAN relaxation in our DFT code, 128 runs (164 atoms): 138 to 979 s each on 16 vCPUs (AMD EPYC, Intel Xeon).", "HSE06 single point in our DFT code, 4 runs (164 atoms): 504 to 807 s each on 16 vCPUs (AMD EPYC)."]}